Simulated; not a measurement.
{"formula": "V2CAs2", "space_group": "R-3m", "property": "band gap", "method": {"name": "HSE06, without phonons or spin–orbit coupling", "program": "dft", "known_error": "In our tests HSE06 closed several narrow gaps, of up to 0.3 eV, and an optical one of 0.75 eV. A zero can also be false where the real crystal has a lower symmetry."}, "structure": {"cell": {"a": 2.975, "c": 28.969}, "sites": [["V", "6c", 0, 0, 0.371], ["C", "3a", 0, 0, 0], ["As", "6c", 0, 0, 0.2289]], "relaxed_in": "r²SCAN+rVV10", "starting_structure": "a calculated one, made by putting other elements into a structure from the Materials Project or the Crystallography Open Database and relaxing it with the learned potential PET-OMat"}, "values": {"band_gap_eV": 0.0}, "ground_state": {"method": "r²SCAN+rVV10", "program": "dft", "energy_above_hull_meV_per_atom": 107, "band_gap_eV": 0.0, "magnetic_order": "none"}, "run_times": {"this_property": ["HSE06 single point with band energies (5 atoms, 256 k-points, bands at 7 k-points): 19 s on 16 vCPUs (AMD EPYC)."]}}